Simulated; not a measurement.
{"formula": "Y2AgAu", "space_group": "Fm-3m", "property": "Bader charges", "method": {"name": "r²SCAN, with Bader's analysis of the density", "program": "our DFT code", "known_error": "In our tests on over 100 crystals, our DFT code's and VASP's mean charges of an element differed by 0.01 e in the median, and by about 0.3 e at most, in perchlorates, where our DFT code's match a calculation with all the electrons."}, "notes": ["A Bader charge is not an oxidation state: in a salt it's usually smaller, and in an alloy it also counts how the atoms share the space.", "Our own script averages the atoms' charges, and gives any maximum of the density on a bond between two like atoms of a non-metal or metalloid to those atoms.", "Electrons between the atoms, as in an electride, count as an atom's unless the density has a maximum there.", "The values leave out spin–orbit coupling."], "values": {"mean_charges_e": {"Y": 1.67, "Ag": -1.35, "Au": -1.99}, "mean_basin_volumes_Å3": {"Y": 16.3, "Ag": 28.1, "Au": 32.7}}, "structure": {"cell": {"a": 7.201}, "sites": [["Y", "8c", 0.25, 0.25, 0.25], ["Ag", "4a", 0, 0, 0], ["Au", "4b", 0.5, 0.5, 0.5]], "relaxed_in": "r²SCAN", "starting_structure": "a calculated one from the Alexandria database"}, "ground_state": {"method": "r²SCAN", "program": "our DFT code", "energy_above_hull_meV_per_atom": 13, "magnetic_order": "none"}, "run_times": {"this_property": ["Our DFT code, r²SCAN single point with Bader charges (4 atoms, 13×13×13 k-mesh): 10 s on 4 vCPUs (AMD EPYC)."]}}